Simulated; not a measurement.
{"formula": "Cs4RbK3Br8", "space_group": "R-3m", "property": "orbital make-up of the electronic states", "method": {"name": "r²SCAN+rVV10, with Löwdin's projections of the states", "program": "our DFT code", "known_error": "In our tests on 61 crystals, our DFT code and VASP agreed within 0.05 eV on a centre and 1 point on a share nine times in ten, but another choice of orbitals often changes a share by 10 to 60% of itself, and typically moves a centre by 0.1 eV, or by 0.3 for an early metal's d and 0.7 for a metal's p."}, "notes": ["Our DFT code projects the states on free atoms' orbitals, made orthogonal by Löwdin's method, and our own script averages over energy, so counts and shares are approximate.", "A shell's centre is the mean energy of the middle 80% of its filled states, over all its element's atoms, and its marks are the means around their 10% and 90% points. Its count includes its share of the bonds, so a formally empty shell has one too.", "Energies are from the valence-band top, and states are counted down to −17 eV. A shell may have gaps between its marks, so its centre is a mean and needn't be a level. Weight in a distant band can pull a mark far out, and the centre too.", "The shares of the highest filled and the lowest empty state are means over any states that are degenerate with them. Those within 0.3 eV can differ, since a flatter band nearby can outweigh that state.", "The empty d shell of Cs isn't projected on, so the other atoms' shares take in part of that weight.", "These states are calculated without spin–orbit coupling, which would split Br 4p, Cs 5p and Rb 4p.", "The remaining notes are on the crystal's structure and ground state.", "The gap of a halide in r²SCAN+rVV10 is typically 25 to 35% too narrow, by our tests."], "caution": "Some of these results are doubtful; see the notes after them.", "values": {"filled_shells": {"Cs 5p": {"electrons_per_atom": 6.0, "centre_eV": -6.35, "lower_mark_eV": -6.5, "upper_mark_eV": -6.2}, "Rb 4p": {"electrons_per_atom": 6.0, "centre_eV": -8.59, "lower_mark_eV": -8.6, "upper_mark_eV": -8.6}, "K 3p": {"electrons_per_atom": 6.0, "centre_eV": -11.47, "lower_mark_eV": -11.6, "upper_mark_eV": -11.4}, "Br 4p": {"electrons_per_atom": 5.8, "centre_eV": -0.38, "lower_mark_eV": -0.8, "upper_mark_eV": -0.1}}, "shares_within_0.3_eV_of_the_valence_band_top_percent": {"Br 4p": 97, "the rest": 3}, "shares_within_0.3_eV_of_the_conduction_band_bottom_percent": {"Br 4p": 2, "the rest": 98}, "shares_of_the_highest_filled_state_percent": {"Br 4p": 98, "the rest": 2}, "shares_of_the_lowest_empty_state_percent": {"the rest": 100}}, "structure": {"cell": {"a": 9.718, "c": 24.268}, "sites": [["Cs", "3a", 0, 0, 0], ["Cs", "9e", 0.5, 0, 0], ["Rb", "3b", 0, 0, 0.5], ["K", "9d", 0.5, 0, 0.5], ["Br", "6c", 0, 0, 0.2408], ["Br", "18h", 0.1637, 0.8363, 0.0915]], "relaxed_in": "r²SCAN+rVV10", "starting_structure": "a calculated one from the Alexandria database"}, "ground_state": {"method": "r²SCAN+rVV10", "program": "our DFT code", "energy_above_hull_meV_per_atom": 31, "magnetic_order": "none"}, "notes_on_the_results": {"notes": ["The highest energy at which Cs 5p holds most of the states is −6.15 eV, and the next band begins 5.15 eV above that. The highest energy at which Rb 4p holds most of the states is −8.55 eV, and the next band begins 1.95 eV above that. The highest energy at which K 3p holds most of the states is −11.35 eV, and the next band begins 2.70 eV above that.", "The rest of the states lies in shells that aren't named, such as most elements' outer s, or in no orbital, as between the atoms. At the conduction-band bottom it is so large that the named shells are a poor description. Most metals' empty p shells aren't projected on, so their neighbours' counts and shares take in part of that weight."]}, "run_times": {"this_property": ["Our DFT code, r²SCAN+rVV10 single point with density of states (16 atoms, 4×4×4 k-mesh, 7×7×7 k-mesh for the density of states): 48 s on 16 vCPUs (Intel Xeon)."]}}